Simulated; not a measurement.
{"formula": "GeAsSe", "space_group": "Pnna", "property": "core-level shift in X-ray photoemission", "of": {"line": "Ge 3d", "reference": "germanium, in space group 227"}, "method": {"name": "r²SCAN without spin–orbit coupling, with a core electron taken out of one atom in a supercell of 48 atoms, and the valence electrons relaxed (ΔSCF). Our own script subtracts the reference crystal's result", "program": "VASP 6.6.1, with our DFT code and pydefect 0.10.1 for a charged supercell's images", "known_error": "In our tests on 31 lines of mostly covalent crystals with a gap and no oxygen or halogen, it missed the measured shifts by 0.3 eV on average, usually too high, and by about 0.9 in diamond, AlN and ZnS, while in ionic oxides most shifts were about 1 eV too high."}, "notes": ["The hole leaves the supercell charged. The screening part includes a correction of +0.21 eV for its periodic images, with the electrons' permittivity of 7.2 to 9.5 that our DFT code gives in r²SCAN.", "Counted from the valence band's top, as the known error's measurements of such crystals are too, a shift tells as much of that top as of the atom's charge. Counted from the Fermi level, as most spectra are, the line would lie higher by up to that top's real distance from the conduction band. The top is r²SCAN's, whose error differs between kinds of state, so a small shift between two crystals with unlike tops may be the functional's.", "The reference is counted from its valence band's top, so the shift is higher than it would be from its Fermi level, by up to its gap. The reference's hole is corrected for its periodic images, and that is subtracted with it.", "The sites of Ge are numbered as the structure lists them, and a value without a site is the mean over its atoms.", "A positive shift is a higher binding energy than the reference's. The initial-state part is from the level's depth in the ground state, and the screening part is positive where the hole is screened less well than in the reference. Satellites, vibrations and surfaces are left out.", "The level's depth is from the crystal's own cell, and the screening part from two runs of the supercell with the same settings, with the hole and without. There the hole's atom is a species of its own, and the others may have softer PAW files.", "The reference was calculated at its measured structure.", "The remaining notes are on the crystal's structure and ground state.", "The gap in r²SCAN+rVV10 is typically 20 to 30% too narrow, by our tests."], "values": {"binding_energy_from_the_valence_band_top_eV": 29.33, "binding_energy_shift_eV": -0.03, "initial_state_part_eV": -0.24, "screening_part_eV": 0.21, "binding_energy_from_the_valence_band_top_by_site_eV": {"Ge1": 29.35, "Ge2": 29.3}, "binding_energy_shift_by_site_eV": {"Ge1": -0.01, "Ge2": -0.05}, "initial_state_part_by_site_eV": {"Ge1": -0.22, "Ge2": -0.26}, "screening_part_by_site_eV": {"Ge1": 0.21, "Ge2": 0.21}, "counted_from": "the valence band's top", "reference_counted_from": "the valence band's top"}, "structure": {"cell": {"a": 5.085, "b": 10.188, "c": 11.907}, "sites": [["Ge", "4c", 0.25, 0, 0.2343], ["Ge", "4d", 0.7052, 0.25, 0.25], ["As", "8e", 0.0785, 0.5855, 0.8688], ["Se", "8e", 0.0716, 0.6566, 0.39]], "relaxed_in": "r²SCAN+rVV10", "starting_structure": "a measured one from the Crystallography Open Database"}, "ground_state": {"method": "r²SCAN+rVV10", "program": "our DFT code", "energy_above_hull_meV_per_atom": 0, "magnetic_order": "none"}, "run_times": {"this_property": ["Our DFT code, r²SCAN DFPT permittivity and Born charges with their ground state (24 atoms, 36 k-points, further k-points of its own for the field's response): 82 s on 16 vCPUs (AMD EPYC).", "Our DFT code, r²SCAN DFPT permittivity and Born charges with their ground state (2 atoms, 9×9×9 k-mesh, further k-points of its own for the field's response): 6 s on 4 vCPUs (AMD EPYC).", "pydefect, image-charge correction, 2 runs: 2 to 3 s each on 4 vCPUs (AMD EPYC).", "Its runs, timed or not, include those on its reference."]}}